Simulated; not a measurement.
{"formula": "ZnCr2O4", "space_group": "Fd-3m", "property": "relaxed structure and ground state", "method": {"name": "RPBE", "program": "dft", "in_general": "The crystal is relaxed with density functional theory in a plane-wave PAW code, using RPBE, a GGA functional, with spin. DFT starts from a learned potential's guess (PET-MAD or PET-OMat) where that lies near the starting structure, and from the starting structure too where the guess goes far. A few collinear magnetic orders are tried wherever a moment survives, and the relaxation keeps the starting symmetry unless such an order lowers it. All this is at 0 K, for perfectly ordered crystals, without zero-point energy, spin–orbit coupling, a Hubbard U or long-range dispersion forces."}, "values": {"volume_Å3_per_atom": 10.84, "density_g_per_cm3": 5.1, "formation_energy_eV_per_atom": -1.746, "band_gap_eV": 1.67, "least_direct_gap_eV": 1.67, "magnetic_order": "antiferromagnetic", "net_spin_moment_μB_per_formula_unit": 0.0, "largest_atomic_spin_moment_μB": 2.39}, "structure": {"origin_choice": 2, "cell": {"a": 8.468}, "sites": [["Zn", "8a", 0.125, 0.125, 0.125], ["Cr", "16d", 0.5, 0.5, 0.5], ["O", "32e", 0.2618, 0.2618, 0.2618]], "relaxed_in": "RPBE", "starting_structure": "a measured one from the Crystallography Open Database", "before_relaxation": {"space_group": "Fd-3m", "origin_choice": 2, "cell": {"a": 8.329}, "sites": [["Zn", "8a", 0.125, 0.125, 0.125], ["Cr", "16d", 0.5, 0.5, 0.5], ["O", "32e", 0.2666, 0.2666, 0.2666]]}}, "measured": ["Measured at 298 K: a = 8.329 Å (Levy, American Mineralogist, 2005; COD 9003703). The relaxed volume is 5.1% larger. In the measured cell, the relaxed fractional coordinates put every atom within 0.07 Å of its measured place."], "notes_on_the_results": {"notes": ["Relaxed ZnCr₂O₄: space group Fd-3m, 14 atoms in the primitive cell, 10.84 Å³ per atom, 5.10 g/cm³", "Neighbours: Zn has 4 O at 2.01 Å [ZnO₄ tetrahedron]. Cr has 6 O at 2.02 Å [CrO₆ octahedron, angles 84 to 96°]. O has 1 Zn at 2.01 Å and 3 Cr at 2.02 Å. The shortest Cr–Cr distance is 2.99 Å, Zn–Cr 3.51 Å and Zn–Zn 3.67 Å.", "Formation energy: −1.746 eV per atom, from hcp Zn (space group P6_3/mmc), antiferromagnetic bcc Cr (space group Im-3m) and O₂ molecules.", "Magnetism: antiferromagnetic, with no net moment. Spins are opposed in 2/3 of the Cr–Cr pairs at 2.99 Å. The spins form (210) layers 0.9 Å apart, two up and two down. The moments within atomic spheres, whose radii are about 0.4 of each atom's shortest bond and so grow with it, are Cr ±2.39 μB.", "This is the lowest state found from six collinear starts. On the structure relaxed from parallel spins, rougher runs with fewer k-points give the states these energies in meV per Cr, by the share of Cr–Cr pairs that are opposed: this order (2/3 at 3.00 Å and 1/3 at 5.20 Å), −42; 2/3 at 3.00 Å and 2/3 at 5.20 Å, −38; half at 3.00 Å and half at 5.20 Å, −29; 1/3 at 3.00 Å and 2/3 at 5.20 Å, −22; parallel, 0. With each relaxed and with the full k-points, this state lies 47 meV per Cr below parallel spins. The list leaves out the state without moments, which lies at +1500.", "This order strains the crystal by up to 0.4% and shifts atoms by up to 0.02 Å, which is averaged out in the structure above.", "Band gap (RPBE): 1.67 eV, direct. That is in the zone of the magnetic cell, which is twice as large as the crystal's primitive cell and folds its bands."]}, "run_times": {"this_calculation": ["RPBE single point, 9 runs: from 2 s (14 atoms, 4×4×4 k-mesh, light settings) to 24 s (28 atoms, 32 k-points, spin-polarised, light settings) on 4 vCPUs (Intel Xeon), summing to 2.1 min.", "RPBE single point (28 atoms, 150 k-points, spin-polarised): 30 s on 16 vCPUs (Intel Xeon).", "RPBE relaxation (14 atoms, 4×4×4 k-mesh, spin-polarised, 5 steps): 16 s on 4 vCPUs (Intel Xeon).", "RPBE relaxation, 2 runs (28 atoms, 36 k-points, spin-polarised, 5 steps): 57 to 96 s each on 16 vCPUs (Intel Xeon).", "RPBE single point with band energies, 3 runs (28 atoms, 150 k-points, spin-polarised): from 88 s (bands at 19 k-points) to 2.0 min (bands at 34 k-points) on 16 vCPUs (Intel Xeon), summing to 5.0 min.", "Together these used 2.3 vCPU-hours."]}}